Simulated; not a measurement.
{"formula": "Cs2RbZrOF5", "space_group": "I4mm", "property": "spin–orbit splittings at the band edges", "method": {"name": "r²SCAN with spin–orbit coupling", "program": "dft", "known_error": "In our tests on 11 semiconductors with no atom heavier than tellurium, r²SCAN's split-off energies were typically 5% under the measured ones (in Carrier and Wei, arXiv:cond-mat/0403409), while its gaps are usually too narrow, and its spin splittings have had only one test against measurement (Sakano et al., arXiv:1205.3005)."}, "notes": ["The bands, and so the gap, were made self-consistent with spin–orbit coupling, with no atom moved.", "Coordinates of k are in the reciprocal axes of the conventional cell.", "The remaining notes are on the crystal's structure and ground state.", "The gap of a halide in r²SCAN is typically 25 to 35% too narrow, by our tests."], "values": {"r²SCAN_gap_without_the_coupling_eV": 5.45, "r²SCAN_gap_with_the_coupling_eV": 5.45, "valence_top_at": "near k = (0.71, 0.27, 0)", "conduction_bottom_at": "Γ", "valence_spin_splitting_meV": 9, "conduction_spin_splitting_meV": 0, "conduction_spin_splitting_coefficient_α_eV_Å": "under 0.05"}, "structure": {"cell": {"a": 6.69, "c": 9.554}, "sites": [["Cs", "4b", 0, 0.5, 0], ["Rb", "2a", 0, 0, 0.242], ["Zr", "2a", 0, 0, 0.7582], ["O", "2a", 0, 0, 0.9532], ["F", "2a", 0, 0, 0.5267], ["F", "8c", 0.2171, 0.2171, 0.7325]], "relaxed_in": "r²SCAN", "starting_structure": "a calculated one from the Materials Project"}, "ground_state": {"method": "r²SCAN", "program": "dft", "energy_above_hull_meV_per_atom": 8, "magnetic_order": "none"}, "notes_on_the_results": {"notes": ["Without the coupling, neither edge is a threefold level that lies clear of the other bands, so no split-off energy is given.", "Spins at the valence edge: the band's two branches lie 8.6 meV apart. The edge is a valley away from the k-points at which time reversal makes them meet, so it has no linear coefficient.", "Spins at the conduction edge: the band's two branches lie within 1 meV of each other. Near Γ they have no splitting that is linear in k, or one with a coefficient under 0.05 eV Å. The fit gives about 0.008, which is too small to be resolved here."]}, "run_times": {"this_property": ["r²SCAN+SOC single point with band energies (10 atoms, 75 k-points, with a search for the band edges over many further k-points): 12 s on 16 vCPUs (AMD EPYC)."]}}